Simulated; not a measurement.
{"formula": "EuPO4", "space_group": "P2_1/c", "property": "relaxed structure and ground state", "method": {"name": "B3LYP", "program": "dft", "in_general": "The crystal is relaxed with density functional theory in a plane-wave PAW code, using B3LYP, a hybrid functional that was fitted to molecules, with a fifth of exact exchange, with spin. DFT starts from a learned potential's guess (PET-MAD or PET-OMat) where that lies near the starting structure, and from the starting structure too where the guess goes far. A few collinear magnetic orders are tried wherever a moment survives, and the relaxation keeps the starting symmetry unless such an order lowers it. All this is at 0 K, for perfectly ordered crystals, without zero-point energy, spin–orbit coupling, a Hubbard U or long-range dispersion forces. Here r²SCAN relaxes each crystal first and searches its magnetic orders. B3LYP then relaxes it again on a coarser k-mesh, and its energy is corrected to the usual mesh by the change that r²SCAN shows between the two. In HSE06, where we tested it, that leaves an error of about 2 meV per atom in an insulator, and up to 20 in a metal. Where both functionals give a crystal no moments and a gap of over 0.15 eV, and r²SCAN shows that the coarser mesh displaces its structure, that is corrected in the same way."}, "notes": ["Eu's 4f electrons are in the valence. Functionals often place such levels poorly, and we haven't tested B3LYP on them."], "caution": "Some of these results are doubtful; see the notes after them.", "values": {"volume_Å3_per_atom": 12.18, "density_g_per_cm3": 5.61, "formation_energy_eV_per_atom": -2.923, "band_gap_eV": 2.76, "least_direct_gap_eV": 2.76, "magnetic_order": "ferromagnetic", "net_spin_moment_μB_per_formula_unit": 6.0, "largest_atomic_spin_moment_μB": 5.92}, "structure": {"cell": {"a": 6.424, "b": 6.95, "c": 8.099, "beta": 126.04}, "sites": [["Eu", "4e", 0.1922, 0.1554, 0.2826], ["P", "4e", 0.3084, 0.6598, 0.1976], ["O", "4e", 0.1217, 0.6668, 0.6167], ["O", "4e", 0.1834, 0.504, 0.2476], ["O", "4e", 0.3431, 0.5984, 0.0325], ["O", "4e", 0.4146, 0.2088, 0.122]], "relaxed_in": "B3LYP", "starting_structure": "a measured one from the Crystallography Open Database", "before_relaxation": {"space_group": "P2_1/c", "cell": {"a": 6.349, "b": 6.862, "c": 8.017, "beta": 126.26}, "sites": [["Eu", "4e", 0.1839, 0.156, 0.2815], ["P", "4e", 0.3101, 0.6615, 0.1971], ["O", "4e", 0.1184, 0.665, 0.6167], ["O", "4e", 0.1896, 0.5012, 0.2487], ["O", "4e", 0.3373, 0.6022, 0.0257], ["O", "4e", 0.4085, 0.2135, 0.1204]]}}, "measured": ["Measured at an unlisted temperature: a = 6.349 Å, b = 6.862 Å, c = 8.017 Å and β = 126.26° (Ni et al., American Mineralogist 80, 21, 1995; COD 9001652). The relaxed volume is 3.8% larger. In the measured cell, the relaxed fractional coordinates put every atom within 0.06 Å of its measured place."], "notes_on_the_results": {"notes": ["Relaxed EuPO₄: space group P2_1/c, 24 atoms in the primitive cell, 12.18 Å³ per atom, 5.61 g/cm³", "Neighbours: Eu has 9 O at 2.42 to 2.86 Å [1 more O at 3.31 Å]. P has 4 O (3 at 1.54 and 1 at 1.55 Å). O1 has 1 P at 1.55 Å and 3 Eu (1 at 2.51, 1 at 2.62 and 1 at 2.86 Å). O2 has 1 P at 1.54 Å and 2 Eu at 2.44 and 2.51 Å. O3 has 1 P at 1.54 Å and 2 Eu at 2.42 and 2.46 Å. O4 has 1 P at 1.54 Å and 2 Eu at 2.42 and 2.46 Å. The shortest Eu–P distance is 3.12 Å.", "Formation energy: −2.923 eV per atom, from distorted bcc Eu (space group Cmme, antiferromagnetic in the lowest state that our search found in B3LYP), black P (space group Cmce; measured enthalpies start from red P or else from white P, which lies higher) and O₂ molecules.", "A moment of about 6 μB marks Eu as trivalent, or nearly so. The real trivalent ion has no moment in its ground state, since its orbital moment, which is left out here, cancels its spin. Functionals also tend to put its one empty majority-spin 4f level too low, which can make a gap far too narrow.", "Magnetism: ferromagnetic, with a net moment of 6.00 μB per formula unit (μ₀M = 0.957 T). The moments within atomic spheres, whose radii are about 0.4 of each atom's shortest bond and so grow with it, are Eu 5.92 μB. r²SCAN searched the magnetic orders from 13 collinear starts, and its best with opposed spins was then relaxed in B3LYP too. In B3LYP that lies 0.0 meV per Eu above parallel spins, which is too little to rank them. In r²SCAN itself, the best order with opposed spins lies 2.2 meV per Eu above parallel spins.", "r²SCAN had relaxed the crystal to 11.89 Å³ per atom.", "Band gap (B3LYP): 2.76 eV, direct, at the zone-boundary point k = (0.5, 0, 0). Both edges belong to the majority spin. On this structure r²SCAN's gap is 0.29 eV, and direct. Here k is in the reciprocal axes of the conventional cell."], "on_the_method": {"caveats": ["A moment of about 6 μB marks Eu as trivalent, or nearly so. The real trivalent ion has no moment in its ground state, since its orbital moment, which is left out here, cancels its spin. Functionals also tend to put its one empty majority-spin 4f level too low, which can make a gap far too narrow."]}}, "run_times": {"this_calculation": ["The learned potential PET-OMat, first guess at the structure, which DFT may not use (24 atoms): 8 s on 4 vCPUs (AMD EPYC).", "r²SCAN single point, 2 runs (24 atoms, spin-polarised): 15 s (24 k-points) and 23 s (36 k-points) on 4 vCPUs (AMD EPYC).", "r²SCAN single point, 21 runs (spin-polarised): from 8 s (24 atoms, 40 k-points, light settings) to 58 s (48 atoms, 72 k-points) on 16 vCPUs, summing to 6.5 min.", "r²SCAN relaxation (24 atoms, 72 k-points, spin-polarised, 6 steps): 55 s on 16 vCPUs (Intel Xeon).", "B3LYP single point, 2 runs (24 atoms, 24 k-points, spin-polarised): 52 s to 2.1 min each on 16 vCPUs (AMD EPYC).", "B3LYP single point (48 atoms, 12 k-points, spin-polarised): 68 s on 32 vCPUs (AMD EPYC).", "PBEsol+U single point, 4 runs (spin-polarised): from 10 s (24 atoms, 12 k-points) to 23 s (48 atoms, 8 k-points) on 4 vCPUs (AMD EPYC), summing to 61 s.", "PBEsol+U search for the lowest filling of the orbitals (24 atoms, 12 k-points, spin-polarised, light settings): 2.0 min on 4 vCPUs (AMD EPYC).", "PBEsol+U search for the lowest filling of the orbitals (48 atoms, 8 k-points, spin-polarised, light settings): 2.1 min on 16 vCPUs (AMD EPYC).", "B3LYP single point (24 atoms, 24 k-points, spin-polarised): 5.5 min on 16 vCPUs (AMD EPYC).", "B3LYP single point (48 atoms, 12 k-points, spin-polarised): 16 min on 32 vCPUs (Intel Xeon).", "B3LYP relaxation (24 atoms, 24 k-points, spin-polarised, 7 steps): 75 min on 16 vCPUs (Intel Xeon).", "B3LYP relaxation (48 atoms, 12 k-points, spin-polarised, 8 steps): 2.0 h on 32 vCPUs (Intel Xeon).", "r²SCAN single point with band energies, 2 runs (24 atoms, 144 k-points, spin-polarised): 34 s (bands at 163 k-points) and 48 s (bands at 56 k-points) on 16 vCPUs.", "B3LYP single point with band energies (24 atoms, 24 k-points, bands at 4 k-points, spin-polarised): 74 s on 16 vCPUs (AMD EPYC).", "Together these used 99 vCPU-hours."]}}